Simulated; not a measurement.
{"property": "capture of carriers at a defect's level", "host": "monoclinic HfO₂", "formula": "HfO2", "space_group": "P2_1/c", "defect": "N on a site of O next to Si on a site of Hf", "symbol": "N_O–Si_Hf", "level": "(0/-1)", "lies_on": "site 1 of O's 2 kinds (4 Hf at a mean 2.20 Å in the crystal)", "series": ["Capture at the levels of N_O–Si_Hf in monoclinic HfO₂", "Capture at the (0/-1) level of N_O in monoclinic HfO₂, alone and with a neighbouring defect", "Capture at the (0/-1) level of Si_Hf in monoclinic HfO₂, alone and with a neighbouring defect"], "method": "Every value is calculated by DFT, and not measured, in our plane-wave PAW DFT code. Each is under its method's name: the screened hybrid HSE06; DD-r²SCAN, which is r²SCAN with a share of 1/ε∞ = 0.22 of unscreened exact exchange; the middle-range hybrid HISS; or plain r²SCAN, whose gap is too narrow. The cell has 144 sites, on r²SCAN's lattice, with one mean-value k-point and smooth cutoffs centred on 510 eV (HSE06 and HISS) and 540 eV (DD-r²SCAN and r²SCAN). Each charge's start came from a search of many sites, shapes and spins in r²SCAN and HSE06, on an earlier build. HSE06 relaxed those starts. To find two states that a downhill path joins, one charge's structure is then given the other charge and relaxed. Each method relaxed both states at those spins, and followed each along the line through the minima, with closed shells kept unpolarised. Lower electronic states were searched for at both minima's structures, and not at the other points. The points take a looser SCF tolerance than the default, which moved a test's energy by under 0.2 meV. Where the carrier leaves its orbital on the defect, the difference of the two curves is extended as a straight line. Levels have Kumagai and Oba's correction (Phys. Rev. B 89, 195205), and count from that method's own band edges. The ions beyond the cell are added, as a second vibration that a point charge displaces, to the relaxation energies, Huang–Rhys factors, light, barriers and cross-sections. Cross-sections follow Alkauskas, Yan and Van de Walle (Phys. Rev. B 90, 075202), on each method's anharmonic curves. All take HSE06's electron–phonon coupling with the bands within 26 meV of the edge, uncorrected for the cell's charge, and a point charge's Sommerfeld factor at HSE06's harmonic mean mass. That analysis is by our own code. There is no spin–orbit coupling, dispersion term, vibrational entropy or narrowing of the gap by vibrations.", "lab_check": {"result": "This kind missed most of the marks that were set before it was compared with measurements. Only its levels passed. The figures are HSE06's, mostly for Si, Ge and GaN, and no gate oxide or silicon nitride was checked.", "levels": "Passed in HSE06 and DD-r²SCAN, and missed in the other two. 55 of 57 were found, and missed by 0.13 eV on average (10% of the gap), and by up to 0.67. DD-r²SCAN's missed by 0.13, HISS's by 0.18 and r²SCAN's by 0.28. Differences within a host missed by 0.14 eV, which is 90% of their mean size, though those over 0.2 eV had the right sign in 93% of pairs. The only three in oxides (Ga₂O₃ and ZnO) were all about 0.4 eV too shallow (34 to 71% of their depth). HSE06's gaps of GaN and AlN are 8% too narrow, and the other hybrids' 5 to 16% too wide. Oxides' gaps may be further off.", "relaxation_energies": "Missed. 20 were too large by 0.17 eV on average (53% of the measured mean), as an offset and not a factor, and the other hybrids' were larger still. In GaN about 0.07 eV of that comes from how the measured ones are defined. Changes within a host were good to 28%, and those over 0.1 eV had the right sign in 96% of pairs. Ten phonon energies were 37% too low, largely as they leave out the ions beyond the cell.", "light": "Missed. All 16 energies were too low, by 0.45 eV on average (17%; DD-r²SCAN's missed by 12% and HISS's by 11%) and by up to 1.3 in ZnO, though changes over 0.2 eV within a host all had the right sign. Ten widths in GaN were within 11% on average, but their order was unreliable.", "cross_sections": "Missed badly. 30 of 44 got a value. The 16 that release under three times their relaxation energy were off by a median factor of 10, and by up to 10⁵. The other 14 were off by a median factor of about 6,000, and by up to 10¹⁰ or more, nearly all too low, as were all 7 at attractive centres.", "barriers": "Missed. The cross-sections' own had a value for only 11, which missed by 0.02 eV on average, or as much as their size. Of the 16 classical barriers on the curves, 8 were under 0.1 eV, and the rest were 0.12 to 2.3 eV. So a high barrier or a small cross-section here doesn't show that the real capture is slow."}, "known_error": "A random sample, of 69 levels of 25 defects, was repeated in HSE06 in a cell about twice as large, at one k-point. In gaps over 2 eV the levels moved by 0.3% of the gap on average, the relaxation energies by 1.5% of their mean and the barriers by 5% of theirs. In narrower gaps those were 1.3%, 7% and 27%, the last mostly in a few cases. Cross-sections typically moved under twofold, but at worst by over 10⁵ (in Ge). By the later, fuller set of those repeats, about one in nine distances between the minima, and one in seven Huang–Rhys factors, moved by 10% or more. Searching 26 crossings in all coordinates changed their barriers by about 20% of their mean, and lowered 5 by over 0.1 eV. In a small cell, VASP's HSE06 repeated 172 sums of the two relaxation energies to 0.3% of their mean in the wider gaps, and to 0.5% in the narrower. In one more it ended in another electronic state, and was 55% higher. A barrier that rests on an extended curve is rough. Searching 61 defects again, with three times the random moves, found a lower state at 7 of their 183 stable charges (4%).", "definitions": "Q is the mass-weighted distance along the straight line from the higher charge's minimum (x = 0) to the lower's (x = 1). A charge's relaxation energy is its energy at the other's structure above its own minimum. Its phonon energy is from the cell's curvature along Q about that minimum, and its Huang–Rhys factor counts the phonons in its relaxation. A barrier on the curves is the least classical energy at which the two states meet, with the carrier at its band's edge. Tunnelling or a crossing off the line can make a real activation energy far lower, and a repulsive centre's field adds to it. Marcus's is (released − λ)²/4λ, for the mean relaxation energy λ, where the two are within twofold. A capture is inverted if it releases more than the final charge's relaxation energy. Light's energies are vertical ones, between the level and that band's edge. They're given where they lie in the gap and both charges keep the carrier on the defect, and don't show that it glows. A width is at half height, for a Gaussian. It takes one vibration along the line for all those in the cell, and so is narrower than they would give wherever soft and stiff ones both take part. A cross-section is for direct capture by many phonons alone, into one final structure, and is the coefficient over √(3kT/m), with the density-of-states mass. It leaves out capture through excited or hydrogen-like states, other vibrations, Auger capture and light, so a real one can be far larger. The carrier is taken to be in its band, though many oxides trap holes by themselves. A host's atom between the sites, with an empty site beside it, has sometimes just swung aside by about 1 Å, with its bonds whole. A small v is a vacancy.", "notes_with_values_in_HSE06_unless_they_name_another_method": ["In this host HSE06 traps a hole with no defect, about 0.11 eV from its band's edge. So a defect binds one only by as much as its level is deeper than that.", "Some of these results are doubtful; see the notes after them."], "band_gap_eV": {"HSE06": 5.72, "DD-r²SCAN": 6.58, "HISS": 6.58, "r²SCAN": 4.59}, "level_above_valence_band_eV": {"HSE06": 1.97, "DD-r²SCAN": 2.52, "HISS": 2.62, "r²SCAN": 1.28}, "distance_between_the_minima_u½Å": {"HSE06": 3.27, "DD-r²SCAN": 3.33, "HISS": 3.4, "r²SCAN": 3.11}, "longest_move_of_an_atom_Å": {"HSE06": 0.21, "DD-r²SCAN": 0.21, "HISS": 0.21, "r²SCAN": 0.21}, "part_of_each_relaxation_energy_from_ions_beyond_the_cell_eV": 0.28, "states": [{"charge": 0, "net_spin_μB": 1, "structure_in_HSE06": "One Si lies 0.56 Å from a 7-fold site of Hf, with 3 O at 1.64 to 1.71 Å and 1 N at 1.77 Å. One N lies 0.63 Å from a 4-fold site of O, with 1 Si at 1.77 Å, 3 Hf at 2.38 to 2.78 Å and 6 O at 2.39 to 2.98 Å. Those two atoms are 1.77 Å apart.", "relaxation_energy_eV": {"HSE06": 1.3, "DD-r²SCAN": 1.38, "HISS": 1.46, "r²SCAN": 1.12}, "phonon_energy_meV": {"HSE06": 29, "DD-r²SCAN": 29, "HISS": 29, "r²SCAN": 28}, "Huang_Rhys_factor": {"HSE06": 39.0, "DD-r²SCAN": 42.0, "HISS": 44.0, "r²SCAN": 33.0}}, {"charge": -1, "net_spin_μB": 0, "structure_in_HSE06": "One Si lies 0.55 Å from a 7-fold site of Hf, with 3 O at 1.65 to 1.77 Å and 1 N at 1.77 Å. One N lies 0.42 Å from a 4-fold site of O, with 1 Si at 1.77 Å, 3 Hf at 2.24 to 2.47 Å and 5 O at 2.66 to 2.85 Å. Those two atoms are 1.77 Å apart.", "relaxation_energy_eV": {"HSE06": 1.44, "DD-r²SCAN": 1.48, "HISS": 1.54, "r²SCAN": 1.33}, "phonon_energy_meV": {"HSE06": 31, "DD-r²SCAN": 31, "HISS": 31, "r²SCAN": 31}, "Huang_Rhys_factor": {"HSE06": 41.0, "DD-r²SCAN": 42.0, "HISS": 44.0, "r²SCAN": 37.0}}], "electron_capture": {"reaction": "N_O–Si_Hf(0) + e⁻ → N_O–Si_Hf(-1)", "centre": "neutral", "energy_released_eV": {"HSE06": 3.75, "DD-r²SCAN": 4.06, "HISS": 3.96, "r²SCAN": 3.31}, "Marcus's_barrier_eV": {"HSE06": 1.03, "DD-r²SCAN": 1.21, "HISS": 1.01, "r²SCAN": 0.88}, "emitted_light_eV": {"HSE06": 2.31, "DD-r²SCAN": 2.58, "HISS": 2.42, "r²SCAN": 1.97}, "its_width_at_0_K_eV": {"HSE06": 0.57, "DD-r²SCAN": 0.57, "HISS": 0.58, "r²SCAN": 0.56}, "absorbed_light_that_frees_the_carrier_eV": {"HSE06": 5.05, "DD-r²SCAN": 5.44, "HISS": 5.42, "r²SCAN": 4.43}, "direct_multiphonon_cross_section_at_300_K_cm²": {"HSE06": "under 1e-24", "DD-r²SCAN": "under 1e-24", "HISS": "under 1e-24", "r²SCAN": 7.2e-23}, "in_HSE06": {"coupling_eV_per_u½Å": 0.0086, "coupling_taken_at": "N_O–Si_Hf(-1)", "Sommerfeld_factor_at_300_K": 1.0}}, "hole_capture": {"reaction": "N_O–Si_Hf(-1) + h⁺ → N_O–Si_Hf(0)", "centre": "attractive", "energy_released_eV": {"HSE06": 1.97, "DD-r²SCAN": 2.52, "HISS": 2.62, "r²SCAN": 1.28}, "barrier_rests_on_an_extended_curve_in": "DD-r²SCAN, HISS and r²SCAN", "barrier_on_the_curves_eV": {"r²SCAN": 0.01}, "Marcus's_barrier_eV": {"HSE06": 0.07, "DD-r²SCAN": 0.21, "HISS": 0.21, "r²SCAN": 0.0}, "emitted_light_eV": {"HSE06": 0.67, "DD-r²SCAN": 1.14, "HISS": 1.16, "r²SCAN": 0.16}, "its_width_at_0_K_eV": {"HSE06": 0.52, "DD-r²SCAN": 0.54, "HISS": 0.56}, "absorbed_light_that_frees_the_carrier_eV": {"HSE06": 3.41, "DD-r²SCAN": 4.0, "HISS": 4.15, "r²SCAN": 2.61}, "doubts_on_the_cross_section": "An attractive centre often captures much faster through its hydrogen-like states. A value over 1.4e-14 cm² passes what s-wave scattering allows at 300 K, so it only shows that the capture is very fast.", "direct_multiphonon_cross_section_at_300_K_cm²": {"HSE06": 1.3e-15, "DD-r²SCAN": 1.6e-17, "HISS": 2.4e-17, "r²SCAN": 1.7e-14}, "its_range_among_the_hybrids_in_decades": 1.9, "in_HSE06": {"coupling_eV_per_u½Å": 0.0058, "coupling_taken_at": "N_O–Si_Hf(0)", "Sommerfeld_factor_at_300_K": 15.0, "coefficient_at_300_K_cm³_per_s": 8.4e-09, "cross_section_cm²": {"150 K": 1.3e-15, "450 K": 1.5e-15}, "its_activation_energy_near_300_K_eV": 0.01}}, "agreement_between_methods": {"the_level_lies": {"in the gap's lower half": "HSE06, DD-r²SCAN, HISS and r²SCAN"}, "the_lower_barrier_on_the_curves_is": {"the hole's": "HSE06, DD-r²SCAN, HISS and r²SCAN"}, "the_electron's_capture_is": {"inverted": "HSE06, DD-r²SCAN, HISS and r²SCAN"}, "the_hole's_capture_is": {"inverted": "HSE06, DD-r²SCAN, HISS and r²SCAN"}, "range_of_λ_among_the_hybrids_as_percent_of_its_mean": 9}, "atoms_in_HSE06": {"orbital_that_takes_the_carrier": "By Löwdin's projections at x = 0.5 and one k-point, which can make like atoms differ, it has 62% on N1 (mostly p) and 12% on O4 (mostly p), and 1% on the half of the atoms that is furthest from the defect.", "bonds_and_near_distances_that_change_most_Å_from_0_to_-1": ["Hf3–N1 2.778 → 2.465", "Hf2–N1 2.441 → 2.292", "Hf1–N1 2.382 → 2.240", "Hf3–O8 1.994 → 2.072", "Hf2–O7 2.153 → 2.223", "Hf1–O6 2.098 → 2.168"], "columns": "atom | place at x = 0, in Å from the defect's middle | move to x = 1, in Å | moments at x = 0 and 1, in μB | Bader charges likewise", "nearest_atoms": ["Si1 | 0.53 0.48 0.52 | -0.05 -0.14 -0.11 | 0.03 0.00 | 3.23 3.19", "N1 | -0.53 -0.48 -0.52 | 0.00 -0.17 -0.13 | 0.67 0.00 | -1.54 -2.02", "O1 | 1.78 -0.55 0.76 | 0.01 -0.04 -0.01 | 0.02 0.00 | -1.53 -1.53", "O2 | 1.11 1.85 -0.21 | -0.01 -0.09 -0.05 | 0.00 0.00 | -1.55 -1.55", "O3 | 0.62 1.03 2.13 | -0.04 -0.05 -0.08 | 0.00 0.00 | -1.53 -1.51", "Hf1 | -2.21 -2.01 0.20 | 0.07 0.03 -0.03 | 0.02 0.00 | 2.75 2.73", "O4 | -1.29 1.67 -1.23 | -0.04 0.13 -0.06 | 0.14 0.00 | -1.30 -1.36", "Hf2 | -1.82 0.13 -2.50 | 0.06 0.00 0.09 | 0.03 0.00 | 2.75 2.73", "O5 | -1.26 -1.19 1.89 | 0.01 0.03 0.00 | 0.01 0.00 | -1.35 -1.36", "Hf3 | 0.46 -2.54 -2.10 | -0.05 0.07 0.07 | 0.02 0.00 | 2.74 2.74", "O6 | -3.93 -3.16 -0.16 | 0.01 -0.01 -0.01 | 0.00 0.00 | -1.36 -1.36", "O7 | -2.56 -0.58 -4.39 | 0.00 -0.01 0.03 | 0.00 0.00 | -1.36 -1.36", "O8 | 1.58 -4.04 -2.80 | -0.02 0.03 0.01 | 0.00 0.00 | -1.35 -1.36"]}, "curves_in_HSE06": {"columns": "x | Q in u½Å | the cell's energy in eV above its own minimum, of N_O–Si_Hf(0) | of N_O–Si_Hf(-1). Brackets mark a point that the curve leaves out, as one charge's electrons are changing their state there or before it, and a dash one that wasn't obtained.", "points": ["-1.58 | -5.16 | 2.597 | (6.880)", "-0.76 | -2.48 | 0.601 | 3.431", "-0.37 | -1.20 | 0.141 | 2.118", "0.00 | 0.00 | 0.000 | 1.154", "0.25 | 0.82 | 0.065 | 0.657", "0.50 | 1.64 | 0.259 | 0.296", "0.75 | 2.45 | 0.578 | 0.075", "1.00 | 3.27 | 1.017 | 0.000", "1.34 | 4.39 | 1.773 | 0.147", "1.69 | 5.52 | (2.406) | 0.612", "2.03 | 6.63 | – | 1.416", "2.37 | 7.76 | – | 2.623"]}, "host_crystal": {"primitive_cell_Å": ["5.1136 0.0000 -0.0068", "0.0000 5.1816 0.0000", "-0.8647 0.0000 5.2237"], "supercell_matrix": [[-1, 2, -1], [1, 2, 1], [2, -1, -1]], "nearest_image_Å": 12.4, "means_over_directions_in_r²SCAN": {"optical_permittivity": 4.55, "static_permittivity": 17.6, "mean_longitudinal_optical_phonon_meV": 83}, "masses_of_one_band_and_valley_in_HSE06": {"electron": {"density_of_states": 1.6, "harmonic_mean": 1.3}, "hole": {"density_of_states": 3.1, "harmonic_mean": 2.7}}}, "notes_on_the_results": {"notes_with_values_in_HSE06_unless_they_name_another_method": ["N_O–Si_Hf(0) is never the lowest charge (a negative U), by at least 0.27 eV: +2 and -1 are equal at 2.19 eV from the valence band's edge, though their lowest states and its own aren't all on one kind of site.", "This N_O–Si_Hf(-1) lies 0.06 eV above the lowest that was found at that charge. The level between the two charges' lowest states is at 1.91 eV from the valence band's edge.", "When the lowest N_O–Si_Hf(-1) was given a hole, it relaxed to a state 0.25 eV above the lowest N_O–Si_Hf(0)."]}, "run_times": ["HSE06 relaxation and search for lower electronic states in our DFT code, 4 runs (144 atoms): 33 to 41 s each on one H100.", "HSE06 in our DFT code: both charges' relaxations, the points of both curves, and the searches for lower electronic states (144 atoms): 251 s on one H100.", "HSE06 relaxation of the perfect supercell, and band edges in the primitive cell, in our DFT code (144 atoms): 19 s on one H200.", "HSE06 electron–phonon couplings with the band edges in our DFT code (144 atoms): 175 s on one H100.", "DD-r²SCAN in our DFT code: both charges' relaxations, the points of both curves, and the searches for lower electronic states (144 atoms): 310 s on one H100.", "DD-r²SCAN relaxation of the perfect supercell, and band edges in the primitive cell, in our DFT code (144 atoms): 17 s on one H200.", "HISS in our DFT code: both charges' relaxations, the points of both curves, and the searches for lower electronic states (144 atoms): 320 s on one H100.", "HISS relaxation of the perfect supercell, and band edges in the primitive cell, in our DFT code (144 atoms): 49 s on one H200.", "r²SCAN in our DFT code: both charges' relaxations, the points of both curves, and the searches for lower electronic states (144 atoms): 1,228 s on 32 vCPUs (AMD EPYC 9755).", "r²SCAN relaxation of the perfect supercell, and band edges in the primitive cell, in our DFT code (144 atoms): 20 s on 32 vCPUs (AMD EPYC)."]}